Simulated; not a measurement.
{"formula": "TlCuF3", "space_group": "I4/mcm", "property": "magnetic ordering temperature, exchange couplings and magnons", "method": {"name": "r²SCAN+U (U = 3 eV on Cu) fit to collinear orders' energies, with a classical Monte Carlo", "program": "The DFT code and UppASD 6.0.2", "known_error": "Our tests had too few crystals with such spins to give its error."}, "notes": ["The couplings are from the energies of collinear orders, with the relaxed crystal held. 14 runs were made, in cells of up to 20 atoms. The k-meshes have 32 to 75 points.", "The Curie–Weiss temperature is much rougher than an ordering temperature, and can have the wrong sign where couplings compete.", "With the same couplings, quantum spins S would have mean-field and Curie–Weiss temperatures (S + 1)/S times as large as these classical ones.", "With a U the couplings and magnons may still be too strong. Classical spins order too low, which can hide that in the temperature.", "The values leave out spin–orbit coupling.", "The remaining notes are on the crystal's structure and ground state.", "In our tests on five chlorides and bromides, the gap in r²SCAN with a U was up to 1.5 eV too narrow. We have tested no fluoride, whose gap may be several eV too narrow.", "r²SCAN+U can choose the wrong magnetic order, or give one to a crystal that really has none.", "Where Cu is beyond divalent, the gap and the moments can be false: r²SCAN with a U gave both to LaCuO₃, whose films are paramagnetic metals (Wang et al., arXiv:2504.07369, 2025)."], "values": {"neel_temperature_K": null}, "structure": {"cell": {"a": 6.034, "c": 7.881}, "sites": [["Tl", "4a", 0, 0, 0.25], ["Cu", "4d", 0, 0.5, 0], ["F", "4b", 0, 0.5, 0.25], ["F", "8h", 0.2209, 0.7209, 0]], "relaxed_in": "r²SCAN+U (U = 3 eV on Cu)", "starting_structure": "a calculated one from the Alexandria database"}, "ground_state": {"method": "r²SCAN+U", "program": "dft", "energy_above_hull_meV_per_atom": 0, "magnetic_order": "antiferromagnetic"}, "notes_on_the_results": {"notes": ["Without a U, this fit gave KCuF₃ five times its measured temperature, so with spins on Cu none of the figures below is given as a value.", "They are fitted to E = −Σ J e·e over pairs of unit vectors, so a positive J favours parallel spins. There are 7 couplings, out to 7.9 Å, which take in those of longer bonds. Of the couplings, 3 are too small to tell from none, and taken as none. The fit misses the energies by 0.03 meV per spin, where those energies span 36 meV per spin. The spins are Cu 1.0 μB, by the orders' net moments.", "The chief couplings in meV, each with the first atom's number of such neighbours and how their spins lie: Cu–Cu −16.1 (2 at 3.94 Å, opposed), +0.7 (4 at 4.27 Å, parallel), −0.9 (4 at 5.81 Å, opposed), −0.07 (2 at 7.88 Å, parallel).", "All of one atom's couplings add up to: Cu +38.4 meV. In such a sum each counts as positive where it favours this order. In the model, parallel spins lie 36 meV per spin above this order, with the structure held.", "In the model this order is stable against every small turn, so no spiral, canting or other order lies lower.", "In a classical Monte Carlo (UppASD) it orders at 74 K, against 148 K in mean field. The Curie–Weiss temperature is −127 K for these classical spins.", "Magnons, by UppASD's linear spin-wave theory without anisotropy: their band is 82 meV wide, and long waves travel at 42 km/s in the fastest direction and 14 in the slowest."]}, "run_times": {"this_property": ["r²SCAN+U single point, 13 runs (spin-polarised): from 10 s (20 atoms, 36 k-points) to 74 s (20 atoms, 32 k-points) on 4 vCPUs, summing to 7.5 min.", "r²SCAN+U single point (20 atoms, 32 k-points, spin-polarised): 12 s on 16 vCPUs (Intel Xeon).", "UppASD, classical Heisenberg Monte Carlo temperature scan with the model's ground state and spin waves (4 spins and 24 couplings per cell, supercells of some thousands of spins): 19 s on 16 vCPUs (AMD EPYC).", "Together these used 38 vCPU-minutes."]}}